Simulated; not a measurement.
{"formula": "Ag3Bi4S8", "space_group": "C2/m", "property": "plasma frequency and Fermi velocity", "method": {"name": "r²SCAN", "program": "The DFT code and BoltzTraP2 26.3.1", "known_error": "In our tests on 28 metals, its plasma frequencies missed the measured ones by 13% in the median and were mostly too high, most of all in the magnets Fe and FeSn, at 1.7 and 2.6 times the measured."}, "notes": ["BoltzTraP2 interpolated the bands from 476 irreducible k-points. The sums over the Fermi surface are at 300 K, without spin–orbit coupling. The plasma frequency is Drude's, unscreened. All electrons are taken to have one mean free path λ, which isn't calculated. Correlations that make electrons heavier are left out."], "structure": {"cell": {"a": 11.002, "b": 11.197, "c": 7.849, "beta": 133.65}, "sites": [["Ag", "2a", 0, 0, 0], ["Ag", "4e", 0.25, 0.25, 0], ["Bi", "2b", 0, 0.5, 0], ["Bi", "2c", 0, 0, 0.5], ["Bi", "4f", 0.25, 0.25, 0.5], ["S", "4g", 0, 0.2477, 0], ["S", "4h", 0, 0.2501, 0.5], ["S", "4i", 0.2409, 0, 0.9935], ["S", "4i", 0.257, 0, 0.5004]], "relaxed_in": "r²SCAN", "starting_structure": "a calculated one from the Alexandria database"}, "values": {"plasma_frequency_eV": 2.19, "rms_fermi_velocity_1e5_m_per_s": 3.77, "resistivity_times_mean_free_path_1e-16_ohm_m2": 40.2, "lowest_plasma_frequency_eV": 1.91, "highest_plasma_frequency_eV": 2.4, "resistivity_times_mean_free_path_along_best_axis_1e-16_ohm_m2": 35.0, "resistivity_times_mean_free_path_along_worst_axis_1e-16_ohm_m2": 49.1}, "ground_state": {"method": "r²SCAN", "program": "dft", "energy_above_hull_meV_per_atom": 80, "magnetic_order": "none"}, "notes_on_the_results": {"notes": ["The plasma frequency is 2.40 eV along a, 2.23 along b and 1.91 normal to the ab plane, with a root mean square of 2.19. On their own k-mesh, these sums have 0.30 states per eV and atom at the Fermi level.", "The resistivity times λ is 35.0 × 10⁻¹⁶ Ω m² along a, 39.0 along b and 49.1 normal to the ab plane, with a harmonic mean of 40.2."]}, "run_times": {"this_property": ["r²SCAN single point with band energies, 5 runs (15 atoms, 5×5×5 k-mesh): from 27 s (bands at 63 k-points) to 33 s (bands at 320 k-points) on 16 vCPUs, summing to 2.4 min.", "BoltzTraP2, band interpolation and Boltzmann transport, 3 runs (15 atoms, 5 bands): from 4 s (63 irreducible k-points) to 5 s (476 irreducible k-points) on 4 vCPUs (AMD EPYC), summing to 13 s.", "Together these used 40 vCPU-minutes."]}}